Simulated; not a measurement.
{"formula": "LaNi2Cu3", "space_group": "P6/mmm", "property": "plasma frequency and Fermi velocity", "method": {"name": "r²SCAN", "program": "The DFT code and BoltzTraP2 26.3.1", "known_error": "In our tests on 28 metals, its plasma frequencies missed the measured ones by 13% in the median and were mostly too high, most of all in the magnets Fe and FeSn, at 1.7 and 2.6 times the measured."}, "notes": ["BoltzTraP2 interpolated the bands from 189 irreducible k-points. The sums over the Fermi surface are at 300 K, without spin–orbit coupling. The plasma frequency is Drude's, unscreened. All electrons are taken to have one mean free path λ, which isn't calculated. Correlations that make electrons heavier are left out."], "values": {"plasma_frequency_eV": 3.73, "rms_fermi_velocity_1e5_m_per_s": 4.89, "resistivity_times_mean_free_path_1e-16_ohm_m2": 18.5, "lowest_plasma_frequency_eV": 3.55, "highest_plasma_frequency_eV": 4.06, "resistivity_times_mean_free_path_along_best_axis_1e-16_ohm_m2": 16.2, "resistivity_times_mean_free_path_along_worst_axis_1e-16_ohm_m2": 19.9}, "structure": {"cell": {"a": 5.006, "c": 4.056}, "sites": [["La", "1a", 0, 0, 0], ["Ni", "2c", "1/3", "2/3", 0], ["Cu", "3g", 0.5, 0, 0.5]], "relaxed_in": "r²SCAN", "starting_structure": "a calculated one from the Materials Project"}, "ground_state": {"method": "r²SCAN", "program": "dft", "energy_above_hull_meV_per_atom": 0, "magnetic_order": "none"}, "notes_on_the_results": {"notes": ["The plasma frequency is 3.55 eV in the ab plane and 4.06 along c, with a root mean square of 3.73. On their own k-mesh, these sums have 0.33 states per eV and atom at the Fermi level.", "The resistivity times λ is 19.9 × 10⁻¹⁶ Ω m² in the ab plane and 16.2 along c, with a harmonic mean of 18.5."]}, "run_times": {"this_property": ["r²SCAN single point with band energies, 3 runs (6 atoms, 640 k-points): from 12 s (bands at 84 k-points) to 21 s (bands at 320 k-points) on 4 vCPUs (AMD EPYC), summing to 45 s.", "BoltzTraP2, band interpolation and Boltzmann transport, 2 runs (6 atoms, 4 bands): 6 s (84 irreducible k-points) and 6 s (189 irreducible k-points) on 4 vCPUs (AMD EPYC).", "Together these used 3.8 vCPU-minutes."]}}